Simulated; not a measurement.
{"formula": "ScSeS", "space_group": "C2/m", "property": "band gap under pressure", "method": {"name": "r²SCAN, from cells of slightly less and more volume with the shape and atoms relaxed, at 0 K", "program": "dft", "known_error": "In our tests of r²SCAN on nine mostly stiff crystals without moments, the gap's dE/d ln V was on average 1.0 eV from the measured one and its dE/dP 7 meV per GPa, though a soft crystal's error per GPa can be many times that."}, "caution": "Some of these results are doubtful; see the notes after them.", "structure": {"cell": {"a": 13.991, "b": 3.818, "c": 5.153, "beta": 98.12}, "sites": [["Sc", "4i", 0.1779, 0, 0.222], ["Se", "4i", 0.4622, 0, 0.7792], ["S", "4i", 0.1944, 0, 0.729]], "relaxed_in": "r²SCAN", "starting_structure": "a calculated one from the Alexandria database"}, "values": {"gap_slope_with_pressure_meV_per_GPa": null, "gap_slope_with_log_volume_eV": null, "least_direct_gap_slope_with_log_volume_eV": null, "hydrostatic_bulk_modulus_GPa": 39.3}, "ground_state": {"method": "r²SCAN", "program": "dft", "energy_above_hull_meV_per_atom": 63, "band_gap_eV": 0.36, "magnetic_order": "none"}, "notes_on_the_results": {"notes": ["With 1% less and more volume (steps of 0.01 in ln V), and the shape and atoms relaxed, the pressure changes by +0.41 and −0.38 GPa, which is a bulk modulus of 39.3 GPa. Each 1% of volume changes a by 0.70%, b by 0.23% and c by 0.15%, and the angles too.", "The r²SCAN gap changes by −16 meV when squeezed and by +20 meV when stretched. Those make no single slope. The squeezed side alone gives a dE/d ln V of 1.65 eV and the stretched side 2.05, and neither counts as a result.", "The least direct gap changes by −3 meV when squeezed and by +7 meV when stretched. Those make no single slope. The squeezed side alone gives a dE/d ln V of 0.29 eV and the stretched side 0.71, and neither counts as a result.", "The remaining notes are on the crystal's structure and ground state.", "In r²SCAN, a gap as narrow as this crystal's is often half the real one, or less."]}, "run_times": {"this_property": ["r²SCAN relaxation in a fixed cell, 7 runs (6 atoms, 288 k-points): from 9 s (2 steps) to 17 s (5 steps) on 16 vCPUs, summing to 85 s.", "r²SCAN single point with band energies, 3 runs (6 atoms, 196 k-points): from 12 s (bands at 80 k-points) to 12 s (bands at 64 k-points) on 4 vCPUs (AMD EPYC), summing to 36 s.", "Together these used 25 vCPU-minutes."]}}